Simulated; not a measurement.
{"formula": "PdGeBi", "space_group": "C2/m", "property": "electric field gradients and quadrupole couplings", "method": {"name": "r²SCAN", "program": "our DFT code", "known_error": "In our tests on 74 crystals, 83 quadrupole couplings of various elements lay typically 10% from the measured ones, and within 25% four times in five, though small ones can be far off."}, "notes": ["The gradients are for atoms at rest. Vzz is the tensor's principal value of largest size. A coupling is the size of eQVzz/h, for the isotope's tabulated quadrupole moment Q (Stone, IAEA, INDC(NDS)-0833, 2021, and for Bi arXiv:2503.19488). The gradients are calculated with harder PAW data than usual, which can change the gradients at elements other than Bi by about a tenth.", "Spin–orbit coupling is left out, which can move the gradients at and beside Bi. In our tests it moved some heavy elements' by next to nothing, and Bi's in Bi₂Se₃ by over half.", "The gradient at Pd is what is left of large parts that cancel. In our repeats of gradients over 0.3 × 10²¹ V/m² that passed our other checks, our DFT code's and VASP's sizes differed by over a quarter at 3 of 36 sites of Pd and 12 of 55 of Pt."], "caution": "Some of these results are doubtful; see the notes after them.", "values": {"sites": {"Pd": {"Vzz_1e21_V_per_m2": -1.87, "asymmetry": 0.74, "isotope": "105Pd", "quadrupole_coupling_size_MHz": 29.8, "highest_NQR_line_MHz": 8.22}, "Ge": {"Vzz_1e21_V_per_m2": 2.05, "asymmetry": 0.87, "isotope": "73Ge", "quadrupole_coupling_size_MHz": 9.71, "highest_NQR_line_MHz": 1.52}, "Bi": {"Vzz_1e21_V_per_m2": 18.4, "asymmetry": 0.07, "Vzz_axis": "towards a neighbouring Pd", "isotope": "209Bi", "quadrupole_coupling_size_MHz": 188, "highest_NQR_line_MHz": 31.3}}}, "structure": {"cell": {"a": 8.777, "b": 4.039, "c": 7.644, "beta": 97.08}, "sites": [["Pd", "4i", 0.1856, 0, 0.2652], ["Ge", "4i", 0.3664, 0, 0.5488], ["Bi", "4i", 0.1343, 0, 0.866]], "relaxed_in": "r²SCAN", "starting_structure": "a calculated one from the Alexandria database"}, "ground_state": {"method": "r²SCAN", "program": "our DFT code", "energy_above_hull_meV_per_atom": 110, "magnetic_order": "none"}, "notes_on_the_results": {"notes": ["By Löwdin's projections, Bi's p orbital along the axis of Vzz holds 0.97 electrons, and the two across it 1.05 each on average. These counts move charge from anions to cations, so they compare only between sites with like neighbours, and to about 0.03 electron. In our tests an imbalance of under 0.2 electron followed the gradient poorly.", "At Pd and Ge, a coarser mesh of k-points may change the gradient by up to a quarter, or by 0.04 × 10²¹ V/m² where it is small.", "Where the asymmetry is near 1, Vzz's sign and axis say little."]}, "run_times": {"this_property": ["Our DFT code, r²SCAN single point with electric field gradients, 2 runs (6 atoms, 800 eV cutoff): 34 s (1,512 k-points) and 60 s (3,240 k-points) on 16 vCPUs (AMD EPYC).", "Our DFT code, r²SCAN single point (6 atoms, 675 k-points): 28 s on 4 vCPUs (AMD EPYC).", "Together these used 27 vCPU-minutes."]}}